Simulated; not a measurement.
{"formula": "K2SrPbF8", "space_group": "P2/m", "property": "spin–orbit splittings at the band edges", "method": {"name": "r²SCAN with spin–orbit coupling", "program": "dft", "known_error": "In our tests on 11 semiconductors with no atom heavier than tellurium, r²SCAN's split-off energies were typically 5% under the measured ones (in Carrier and Wei, arXiv:cond-mat/0403409), while its gaps are usually too narrow, and its spin splittings have had only one test against measurement (Sakano et al., arXiv:1205.3005)."}, "notes": ["The bands, and so the gap, were made self-consistent with spin–orbit coupling, with no atom moved.", "The crystal has an inversion, which with time reversal keeps every level twofold, so no band's spins are split.", "Coordinates of k are in the reciprocal axes of the conventional cell.", "The remaining notes are on the crystal's structure and ground state.", "The gap of a halide in r²SCAN is typically 25 to 35% too narrow, by our tests."], "values": {"r²SCAN_gap_without_the_coupling_eV": 2.45, "r²SCAN_gap_with_the_coupling_eV": 2.48, "valence_top_at": "zone-boundary point k = (0, 0.5, 0)", "conduction_bottom_at": "Γ", "valence_spin_splitting_meV": 0, "valence_spin_splitting_coefficient_α_eV_Å": 0, "conduction_spin_splitting_meV": 0, "conduction_spin_splitting_coefficient_α_eV_Å": 0}, "structure": {"cell": {"a": 3.994, "b": 7.975, "c": 6.158, "beta": 93.46}, "sites": [["K", "2i", 0, 0.2487, 0], ["Sr", "1g", 0.5, 0, 0.5], ["Pb", "1h", 0.5, 0.5, 0.5], ["F", "2m", 0.0125, 0, 0.7317], ["F", "2n", 0.0371, 0.5, 0.3033], ["F", "4o", 0.4656, 0.2898, 0.7077]], "relaxed_in": "r²SCAN", "starting_structure": "a calculated one from the Alexandria database"}, "ground_state": {"method": "r²SCAN", "program": "dft", "energy_above_hull_meV_per_atom": 54, "magnetic_order": "none"}, "notes_on_the_results": {"notes": ["Without the coupling, neither edge is a threefold level that lies clear of the other bands, so no split-off energy is given."]}, "run_times": {"this_property": ["r²SCAN+SOC single point with band energies (12 atoms, 48 k-points, with a search for the band edges over many further k-points): 24 s on 16 vCPUs (Intel Xeon)."]}}